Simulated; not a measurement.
{"formula": "FrAsCl6", "space_group": "C2/c", "property": "electric field gradients and quadrupole couplings", "method": {"name": "r²SCAN+rVV10", "program": "dft", "known_error": "In our tests on 74 crystals, 83 quadrupole couplings of various elements lay typically 10% from the measured ones, and within 25% four times in five, though small ones can be far off."}, "notes": ["The gradients are for atoms at rest. Vzz is the tensor's principal value of largest size. A coupling is the size of eQVzz/h, for the isotope's tabulated quadrupole moment Q (Stone, IAEA, INDC(NDS)-0833, 2021). A site's number counts its element's sites in the structure's order.", "We haven't compared a gradient at Fr with measurement, so the known error doesn't cover it.", "The values leave out spin–orbit coupling.", "The remaining notes are on the crystal's structure and ground state.", "Nearly all the compounds of Fr from which the hull is built are copies of like elements' compounds, so a missing competing phase is likelier than usual.", "The gap of a halide in r²SCAN+rVV10 is typically 25 to 35% too narrow, by our tests."], "values": {"sites": {"Fr": {"Vzz_1e21_V_per_m2": -5.21, "asymmetry": 0.57}, "As": {"Vzz_1e21_V_per_m2": -1.08, "asymmetry": 0.05, "isotope": "75As", "quadrupole_coupling_size_MHz": 8.1, "highest_NQR_line_MHz": 4.05}, "Cl1": {"Vzz_1e21_V_per_m2": 29.2, "asymmetry": 0.04, "Vzz_axis": "towards a neighbouring As", "isotope": "35Cl", "quadrupole_coupling_size_MHz": 57.7, "highest_NQR_line_MHz": 28.9}, "Cl2": {"Vzz_1e21_V_per_m2": 30.3, "asymmetry": 0.04, "Vzz_axis": "towards a neighbouring As", "isotope": "35Cl", "quadrupole_coupling_size_MHz": 59.9, "highest_NQR_line_MHz": 30.0}, "Cl3": {"Vzz_1e21_V_per_m2": 29.1, "asymmetry": 0.06, "Vzz_axis": "towards a neighbouring As", "isotope": "35Cl", "quadrupole_coupling_size_MHz": 57.5, "highest_NQR_line_MHz": 28.8}}}, "structure": {"cell": {"a": 11.951, "b": 6.415, "c": 12.201, "beta": 104.09}, "sites": [["Fr", "4e", 0, 0.145, 0.25], ["As", "4c", 0.25, 0.25, 0], ["Cl", "8f", 0.0742, 0.3549, 0.8969], ["Cl", "8f", 0.1685, 0.0417, 0.5496], ["Cl", "8f", 0.2183, 0.4196, 0.153]], "relaxed_in": "r²SCAN+rVV10", "starting_structure": "a guess, made by putting other elements into another crystal's structure, with its cell estimated from like compounds, by learned potentials and a fit to DFT's volumes"}, "ground_state": {"method": "r²SCAN+rVV10", "program": "dft", "energy_above_hull_meV_per_atom": 0, "magnetic_order": "none"}, "notes_on_the_results": {"notes": ["By Löwdin's projections, Cl1's p orbital along the axis of Vzz holds 1.45 electrons, and the two across it 1.96 each on average; Cl2's p orbital along the axis of Vzz holds 1.43 electrons, and the two across it 1.95 each on average; Cl3's p orbital along the axis of Vzz holds 1.45 electrons, and the two across it 1.96 each on average. These counts move charge from anions to cations, so they compare only between sites with like neighbours, and to about 0.03 electron. In our tests such counts followed large changes of a gradient, but not always those of about 10%."]}, "run_times": {"this_property": ["r²SCAN+rVV10 single point with electric field gradients (16 atoms, 100 k-points): 22 s on 16 vCPUs (Intel Xeon).", "r²SCAN+rVV10 single point (16 atoms, 100 k-points): 34 s on 16 vCPUs (Intel Xeon).", "Together these used 15 vCPU-minutes."]}}